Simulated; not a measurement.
{"formula": "Ni3Ru2Pt4", "space_group": "C2/m", "property": "magnetic ground state among collinear orders", "method": {"name": "r²SCAN", "program": "dft", "known_error": "On metals of V to Ni other than oxides and halides in our tests, it told rightly whether a magnet has a net moment or is an antiferromagnet in 82 of 96, made strong magnets' net moments 14% too large on average, and gave moments to 13 of 22 that have no magnetic order. Its competing phases and elements may have used any of our builds. Put on one zero, their energies agreed within 0.13 meV per atom in nine of ten, but about one magnetic run in fifty ended in another state."}, "notes": ["The moments are spins alone, and a site's is that within a sphere whose radius is about 0.4 of its atom's shortest bond.", "A label such as Ni1 counts that element's sites, in the structure's order.", "The values with spin–orbit coupling rest on a further run, with no atom moved and the spins started along c. All the others leave it out.", "The polarisation is averaged over about 0.1 eV.", "Moments that are too large can reverse the polarisation's sign, as they do in iron.", "In our tests r²SCAN made most magnetic metals' net moments too large, a few by over half. A weak moment can be several times too large, and even a large one may not be real.", "The magnetic orders were compared without spin–orbit coupling, which is strong on Ru, and can change which is lowest."], "caution": "Some of these results are doubtful; see the notes after them.", "values": {"magnetic_order": "ferromagnetic", "kind_of_order_is_decided_in_this_method": false, "net_moment_μB_per_formula_unit": 4.69, "magnetisation_T": 0.45, "site_moments_μB": {"Ni1": 0.78, "Ni2": 0.75, "Ru": 0.93, "Pt1": 0.2, "Pt2": 0.16}, "spin_polarisation_at_fermi_level_percent": 4, "with_spin_orbit": {"sizes_of_spin_moments_μB": {"Ni": 0.72, "Ru": 0.88, "Pt": 0.16}, "net_spin_moment_μB_per_formula_unit": 4.42}, "without_it_on_the_same_k_points": {"sizes_of_spin_moments_μB": {"Ni": 0.76, "Ru": 0.92, "Pt": 0.17}, "net_spin_moment_μB_per_formula_unit": 4.63}, "list_of_orders": [{"order": "parallel spins", "energy_meV_per_magnetic_atom": 0}, {"order": "spins opposed in none of the Ni2–Ru pairs at 2.57 Å, none of the Ni2–Ni2 pairs at 2.65 Å and all at 2.69 Å (1.2 μB on Ru)", "energy_meV_per_magnetic_atom": 3.0}, {"order": "spins opposed in all of the Ni2–Ni2 pairs at 2.65 Å and none at 2.69 Å (no moment on Ru)", "energy_meV_per_magnetic_atom": 10.4}, {"order": "spins opposed in all of the Ni2–Ru pairs at 2.57 Å, all of the Ni2–Ni2 pairs at 2.65 Å and none at 2.69 Å (0.5 μB on Ni)", "energy_meV_per_magnetic_atom": 16.0}]}, "structure": {"cell": {"a": 8.478, "b": 3.795, "c": 7.986, "beta": 109.15}, "sites": [["Ni", "2a", 0, 0, 0], ["Ni", "4i", 0.3322, 0, 0.4476], ["Ru", "4i", 0.3277, 0, 0.7673], ["Pt", "4i", 0.0076, 0, 0.3352], ["Pt", "4i", 0.3342, 0, 0.1112]], "relaxed_in": "r²SCAN", "starting_structure": "a calculated one from the Alexandria database"}, "ground_state": {"method": "r²SCAN", "program": "dft", "energy_above_hull_meV_per_atom": 102}, "notes_on_the_results": {"notes": ["By their coarse meshes of k-points, the list's energies can be several meV off.", "The magnetic order is undecided, since the lowest states are too close to rank with confidence. One of them has opposed spins and no net moment, and the values are for another.", "This is the lowest state found from 30 collinear starts. The list's distances and energies, per Ni or Ru atom, are from rougher runs with fewer k-points, on the structure relaxed from parallel spins. With the two compared states relaxed and with the full k-points, the best other state lies 2.0 meV per Ni or Ru atom higher. The list leaves out further states, from +14.7 up."]}}